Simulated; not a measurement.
{"formula": "Ca2MgIr3Ga4", "space_group": "P-4m2", "property": "orbital make-up of the electronic states", "method": {"name": "r²SCAN, with Löwdin's projections of the states", "program": "our DFT code", "known_error": "In our tests on 61 crystals, our DFT code and VASP agreed within 0.05 eV on a centre and 1 point on a share nine times in ten, but another choice of orbitals often changes a share by 10 to 60% of itself, and typically moves a centre by 0.1 eV, or by 0.3 for an early metal's d and 0.7 for a metal's p."}, "notes": ["Our DFT code projects the states on free atoms' orbitals, made orthogonal by Löwdin's method, and our own script averages over energy, so counts and shares are approximate.", "A shell's centre is the mean energy of the middle 80% of its filled states, over all its element's atoms, and its marks are the means around their 10% and 90% points. Its count includes its share of the bonds, so a formally empty shell has one too.", "Energies are from the Fermi level, and states are counted down to −12 eV, or −17 for Ga 4s and Ga 4p. A shell may have gaps between its marks, so its centre is a mean and needn't be a level. Weight in a distant band can pull a mark far out, and the centre too.", "Densities of states are of both spins, and are converged to about 5%, except beside narrow peaks and in dips. Those at the Fermi level are averaged over about 0.1 eV, so beside a steep edge they take in its tail.", "The rest of the states lies in shells that aren't named, such as most elements' outer s, or in no orbital, as between the atoms. Most metals' empty p shells aren't projected on, so their neighbours' counts and shares take in part of that weight.", "The empty d shell of Ca is projected on for the shares, and not for the counts.", "The d shell of Ca is wide enough to take in part of the neighbours' states, so its weight at the Fermi level can be too high.", "These states are calculated without spin–orbit coupling, which would split Ir 5d."], "values": {"filled_shells": {"Ir 5d": {"electrons_per_atom": 8.3, "centre_eV": -2.52, "lower_mark_eV": -4.3, "upper_mark_eV": -1.2}, "Ga 4s": {"electrons_per_atom": 1.3, "centre_eV": -6.9, "lower_mark_eV": -9.0, "upper_mark_eV": -2.6}, "Ga 4p": {"electrons_per_atom": 2.4, "centre_eV": -3.22, "lower_mark_eV": -6.5, "upper_mark_eV": -0.6}}, "states_at_the_fermi_level_per_eV_per_atom": 0.44, "mean_states_per_eV_per_atom_in_ranges_from_the_fermi_level": {"−1.5 to 0 eV": 0.47, "−0.3 to 0 eV": 0.43, "0 to 0.3 eV": 0.46, "0 to 1.5 eV": 0.47}, "shares_at_the_fermi_level_percent": {"Ga 4p": 38, "Ir 5d": 32, "Ca 3d": 13, "Ga 4s": 5, "the rest": 11}, "states_at_the_fermi_level_per_eV_per_atom_of_its_element": {"Ca 3d": 0.28, "Ir 5d": 0.47, "Ga 4s": 0.058, "Ga 4p": 0.42}}, "structure": {"cell": {"a": 4.107, "c": 11.064}, "sites": [["Ca", "2g", 0, 0.5, 0.2653], ["Mg", "1a", 0, 0, 0], ["Ir", "1b", 0.5, 0.5, 0], ["Ir", "2g", 0, 0.5, 0.6316], ["Ga", "1c", 0.5, 0.5, 0.5], ["Ga", "1d", 0, 0, 0.5], ["Ga", "2g", 0, 0.5, 0.8548]], "relaxed_in": "r²SCAN", "starting_structure": "a calculated one from the Alexandria database"}, "ground_state": {"method": "r²SCAN", "program": "our DFT code", "energy_above_hull_meV_per_atom": 62, "magnetic_order": "none"}, "notes_on_the_results": {"notes": ["Within 1.5 eV of the Fermi level the density of states, per eV and atom and averaged over about 0.1 eV, is highest (0.70) at −1.30 eV. Within 1.5 eV of the Fermi level it is lowest (0.37) at −1.05 eV."]}, "run_times": {"this_property": ["Our DFT code, r²SCAN single point with density of states, 2 runs (10 atoms, 324 k-points, 1,536-point k-mesh for the density of states): 23 to 35 s each on 16 vCPUs (AMD EPYC).", "Of these, the runs added for the analysis of the shells (methods run: r²SCAN) used 9.3 vCPU-minutes.", "Of these, the runs added for the analysis of the Fermi level (methods run: r²SCAN) used 6.1 vCPU-minutes.", "A calculation may also rest on runs that weren't added for it."]}}